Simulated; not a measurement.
{"formula": "VPd2", "space_group": "Immm", "property": "magnetic ordering temperature, exchange couplings and magnons", "method": {"name": "r²SCAN linear response, with a classical Monte Carlo", "program": "The DFT code and UppASD 6.0.2"}, "notes": ["The spins are turned slightly, with all the electrons free to relax, and the energy is mapped on E = −Σ J e·e over pairs of unit vectors, so a positive J favours parallel spins.", "The Curie–Weiss temperature is much rougher than an ordering temperature, and can have the wrong sign where couplings compete.", "A coupling's neighbours are the number of such pairs that an atom of its first site has, on average.", "The remaining notes are on the crystal's structure and ground state.", "r²SCAN can give a metal moments that are too large, or that the real one lacks, and can choose the wrong order.", "r²SCAN's large moments on V made several metals' volumes over 5% too large in our tests."], "caution": "Some of these results are doubtful; see the notes after them.", "values": {"neel_temperature_K": 354, "mean_field_temperature_K": 622, "curie_weiss_temperature_K": -734, "model_keeps_the_order": true, "magnon_bandwidth_meV": 253, "fastest_magnon_speed_km_per_s": 110, "slowest_magnon_speed_km_per_s": 45, "mean_spins_with_what_they_induce_μB": {"V": 1.61}, "chief_couplings": [{"pair": "V–V", "distance_Å": 2.75, "neighbours": 2, "spins": "opposed", "J_meV": -53.6}, {"pair": "V–V", "distance_Å": 3.81, "neighbours": 2, "spins": "opposed", "J_meV": -19.8}, {"pair": "V–V", "distance_Å": 4.69, "neighbours": 4, "spins": "parallel", "J_meV": -2.8}, {"pair": "V–V", "distance_Å": 4.76, "neighbours": 4, "spins": "opposed", "J_meV": -3.4}, {"pair": "V–V", "distance_Å": 4.76, "neighbours": 4, "spins": "parallel", "J_meV": -1.8}, {"pair": "V–V", "distance_Å": 5.49, "neighbours": 2, "spins": "parallel", "J_meV": 4.2}, {"pair": "V–V", "distance_Å": 7.18, "neighbours": 8, "spins": "half opposed", "J_meV": -4.0}]}, "structure": {"cell": {"a": 2.746, "b": 3.805, "c": 8.282}, "sites": [["V", "2a", 0, 0, 0], ["Pd", "4i", 0, 0, 0.3367]], "relaxed_in": "r²SCAN", "starting_structure": "a measured one from the Crystallography Open Database"}, "ground_state": {"method": "r²SCAN", "program": "dft", "energy_above_hull_meV_per_atom": 0, "magnetic_order": "antiferromagnetic"}, "notes_on_the_results": {"notes": ["In this calculation it is a metal.", "All of one atom's couplings add up to: V +171 meV. In such a sum each counts as positive where it favours this order. The model fades them out between 12 and 24 Å, and each sum is of the faded ones, though the chief couplings are given whole. Pairs that the crystal's symmetry relates have different couplings in this order, which no Heisenberg model on a rigid lattice would give. The couplings are therefore averaged for all but the magnons, and then add up to: V +161 meV. In the model, parallel spins lie 175 meV per spin above this order, with the structure held.", "In the model this order is stable against every small turn, so no spiral, canting or other order lies lower.", "Couplings that oppose this order cancel 31% of those that favour it. The Monte Carlo's figure is sensitive to errors in that share.", "The magnons are from linear spin-wave theory without anisotropy. The higher magnons would be broadened by the electrons' spin flips.", "The response is on a k-mesh of 972 points, with a smearing of 0.1 eV.", "A metal's distant couplings converge slowly. In our test on 142 metals of up to 16 atoms, by the force theorem, a k-mesh 1.5 times as fine, with the couplings faded out by 36 Å, changed the mean-field temperature by a median 1%. It changed those stiffnesses and magnon speeds that we would give as values by a median 3%, and one in ten by over 14%, and it reversed the order's stability against small turns in 9 of the metals.", "The remaining notes are on the crystal's structure and ground state.", "Learned potentials relaxed some other structures of this formula and put them higher, and DFT didn't calculate them, so one may still be lower.", "In its magnetic order, a distortion strains the crystal by up to 0.3%, which is averaged out in the structure that is given."]}, "run_times": {"this_property": ["r²SCAN single point (6 atoms, 192 k-points, spin-polarised, light settings): 16 s on 4 vCPUs (AMD EPYC).", "r²SCAN single point with exchange couplings (6 atoms, 972 k-points, spin-polarised): 11 min on 4 vCPUs (Intel Xeon).", "UppASD, classical Heisenberg Monte Carlo temperature scan with the model's ground state and spin waves (2 spins and 1,340 couplings per cell, supercells of some thousands of spins): 5.4 min on 4 vCPUs (AMD EPYC).", "Together these used 65 vCPU-minutes."]}}